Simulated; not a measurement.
{"formula": "Rb2AcScS4", "space_group": "P2/m", "property": "effective masses", "method": {"name": "r²SCAN+rVV10 without spin–orbit coupling or phonons, as the bare bands' conductivity masses, averaged over each edge's carriers at 300 K", "program": "The DFT code and BoltzTraP2 26.3.1", "known_error": "In our tests against HSE06 with spin–orbit coupling, r²SCAN's mean masses were 8% off for the electrons of 12 semiconductors and 13% off for the holes of nine, which were mostly too light."}, "notes": ["A carrier's mass is the harmonic mean over directions.", "The distance to the next band is the least at one k-point, among the states within 0.1 eV of the edge.", "Spin–orbit coupling on its heavy atoms can change the masses markedly.", "The remaining notes are on the crystal's structure and ground state.", "The gap in r²SCAN+rVV10 is typically 20 to 30% too narrow, by our tests."], "values": {"electron_mass_mₑ": 0.78, "electron_masses_by_direction_mₑ": {"along b": 0.54, "at 15° from [101]": 0.82, "at 9° from [10−1]": 1.3}, "electron_density_of_states_mass_mₑ": 1.1, "effective_density_of_conduction_states_at_300_K_per_cm3": 2.8e+19, "conduction_bottom_at": "Γ", "distance_to_the_next_conduction_band_eV": 0.11, "hole_mass_mₑ": 0.96, "hole_masses_by_direction_mₑ": {"at 7° from a": 0.47, "along b": 1.4, "at 7° from the normal to the ab plane": 3.8}, "hole_density_of_states_mass_mₑ": 1.2, "effective_density_of_valence_states_at_300_K_per_cm3": 3.5e+19, "valence_top_at": "Γ", "distance_to_the_next_valence_band_eV": 0.06}, "structure": {"cell": {"a": 7.196, "b": 4.141, "c": 7.971, "beta": 107.31}, "sites": [["Rb", "1a", 0, 0, 0], ["Rb", "1e", 0.5, 0.5, 0], ["Sc", "1f", 0, 0.5, 0.5], ["Ac", "1g", 0.5, 0, 0.5], ["S", "2m", 0.2046, 0, 0.6888], ["S", "2n", 0.2343, 0.5, 0.3006]], "relaxed_in": "r²SCAN+rVV10", "starting_structure": "a calculated one from the Alexandria database"}, "ground_state": {"method": "r²SCAN+rVV10", "program": "dft", "energy_above_hull_meV_per_atom": 70, "magnetic_order": "none"}, "run_times": {"this_property": ["r²SCAN+rVV10 single point with band energies, 5 runs (8 atoms, 48 k-points): from 13 s (bands at 74 k-points) to 27 s (bands at 283 k-points) on 16 vCPUs (Intel Xeon), summing to 1.8 min.", "BoltzTraP2, band interpolation and Boltzmann transport (8 atoms, 5 bands, 577 irreducible k-points): 7 s on 4 vCPUs (AMD EPYC).", "Together these used 29 vCPU-minutes."]}}